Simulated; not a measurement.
{"formula": "NaYSiO4", "space_group": "Pnma", "property": "Bader charges", "method": {"name": "r²SCAN, with Bader's analysis of the density", "program": "our DFT code", "known_error": "In our tests on over 100 crystals, our DFT code's and VASP's mean charges of an element differed by 0.01 e in the median, and by about 0.3 e at most, in perchlorates, where our DFT code's match a calculation with all the electrons."}, "notes": ["A Bader charge is not an oxidation state: in a salt it's usually smaller, and in an alloy it also counts how the atoms share the space.", "Our own script averages the atoms' charges, and gives any maximum of the density on a bond between two like atoms of a non-metal or metalloid to those atoms.", "The remaining notes are on the crystal's structure and ground state.", "The gap in r²SCAN is typically 20 to 30% too narrow, by our tests."], "caution": "The crystal's structure or ground state is in some doubt; see the notes after the results.", "structure": {"cell": {"a": 11.157, "b": 6.413, "c": 5.125}, "sites": [["Na", "4a", 0, 0, 0], ["Y", "4c", 0.2197, 0.25, 0.499], ["Si", "4c", 0.401, 0.25, 0.9367], ["O", "4c", 0.038, 0.25, 0.6698], ["O", "4c", 0.388, 0.25, 0.2498], ["O", "8d", 0.1704, 0.552, 0.2971]], "relaxed_in": "r²SCAN", "starting_structure": "a measured one from the Crystallography Open Database"}, "values": {"mean_charges_e": {"Na": 0.88, "Y": 2.3, "Si": 3.3, "O": -1.62}, "mean_basin_volumes_Å3": {"Na": 8.3, "Y": 12.9, "Si": 2.8, "O": 16.9}}, "ground_state": {"method": "r²SCAN", "program": "our DFT code", "energy_above_hull_meV_per_atom": 0, "magnetic_order": "none"}, "notes_on_the_results": {"notes": ["The remaining notes are on the crystal's structure and ground state.", "The crystal's relaxation began in space group Pna2_1 with 28 atoms in the primitive cell, and ended within 0.03 Å of the higher symmetry of space group Pnma.", "Learned potentials relaxed some other structures of this formula and put them higher, and DFT didn't calculate them, so one may still be lower."]}, "run_times": {"this_property": ["Our DFT code, r²SCAN single point with Bader charges (28 atoms, 108 k-points): 16 s on 16 vCPUs (AMD EPYC)."]}}